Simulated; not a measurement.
{"formula": "CdGe2O5", "space_group": "P-1", "property": "elastic stiffness", "method": {"name": "r²SCAN, from the stresses under strains of about 1% with the atoms relaxed, at 0 K", "program": "dft", "known_error": "In our tests of r²SCAN on semiconductors and insulators without moments, the bulk modulus was typically 6% from the measured one (167 crystals), and the shear modulus 4%, mostly too high (57)."}, "notes": ["The constants are the independent ones, in Voigt's notation, with x along a and y in the plane of a and b.", "The first three moduli are a polycrystal's, as Hill's means of Reuss's and Voigt's bounds, and they give the sound speeds and the Debye temperature. The hydrostatic bulk modulus is a single crystal's, in the limit of zero pressure. The minimum conductivity is Cahill's estimate of what vibrations alone would carry in the same solid fully disordered, at high temperature, and isn't the crystal's.", "An elastically stable crystal can still have unstable vibrations.", "The remaining notes are on the crystal's structure and ground state.", "The gap of an oxide of Zn, Cd, In or tetravalent Sn in r²SCAN is often half the real one."], "structure": {"cell": {"a": 5.347, "b": 5.537, "c": 6.925, "alpha": 105.39, "beta": 102.05, "gamma": 106.88}, "sites": [["Cd", "2i", 0.3384, 0.6894, 0.2326], ["Ge", "1a", 0, 0, 0], ["Ge", "1b", 0, 0, 0.5], ["Ge", "2i", 0.3136, 0.6802, 0.749], ["O", "2i", 0.0645, 0.6765, 0.8799], ["O", "2i", 0.0848, 0.9441, 0.2513], ["O", "2i", 0.2767, 0.3546, 0.6006], ["O", "2i", 0.2907, 0.8734, 0.5878], ["O", "2i", 0.3767, 0.2199, 0.0503]], "relaxed_in": "r²SCAN", "starting_structure": "a calculated one from the Materials Project"}, "values": {"bulk_modulus_GPa": 139, "shear_modulus_GPa": 64.2, "young_modulus_GPa": 167, "poisson_ratio": 0.3, "elastically_stable": true, "elastic_constants_GPa": {"C11": 256, "C12": 110, "C13": 101, "C22": 245, "C23": 104, "C33": 280, "C44": 80.6, "C55": 69.0, "C66": 55.9, "C14": 5.3, "C15": 41.4, "C16": -47.4, "C24": 22.3, "C25": 12.7, "C26": -23.0, "C34": -10.2, "C35": 13.9, "C36": -17.2, "C45": 14.4, "C46": 5.9, "C56": 15.1}, "density_g_per_cm3": 6.24, "hydrostatic_bulk_modulus_GPa": 122, "bulk_modulus_bounds_GPa": [122, 157], "shear_modulus_bounds_GPa": [56.2, 72.2], "universal_anisotropy_index": 1.7, "bulk_over_shear_modulus": 2.17, "young_moduli_along_x_y_z_GPa": [139, 175, 217], "linear_compressibilities_along_x_y_z_per_TPa": [4.06, 2.31, 1.85], "longitudinal_sound_speed_km_per_s": 6.0, "transverse_sound_speed_km_per_s": 3.21, "mean_sound_speed_km_per_s": 3.58, "debye_temperature_K": 476, "minimum_lattice_thermal_conductivity_W_per_m_K": 1.4}, "ground_state": {"method": "r²SCAN", "program": "dft", "energy_above_hull_meV_per_atom": 7, "magnetic_order": "none"}, "run_times": {"this_property": ["r²SCAN relaxation in a fixed cell for the elastic constants, 6 runs (16 atoms, 120 k-points): from 33 s to 1.9 min (both of those: 5 steps) on 4 vCPUs (Intel Xeon), summing to 7.9 min.", "r²SCAN relaxation in a fixed cell for the elastic constants, 6 runs (16 atoms, 120 k-points): from 10 s (1 step) to 27 s (5 steps) on 16 vCPUs, summing to 1.7 min.", "r²SCAN relaxation in a fixed cell for the elastic constants (16 atoms, 120 k-points, 5 steps): 4 s on one H100 GPU.", "Together these used 59 vCPU-minutes and 4 s of an H100."]}}